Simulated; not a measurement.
{"formula": "SrO", "space_group": "Fm-3m", "property": "point defect", "of": {"defect": "S on O's site"}, "method": {"name": "r²SCAN supercell at one k-point, searched from several starting structures in PBEsol, corrected for its size, and set against HSE06's band edges", "program": "VASP 6.6.1, with our DFT code for the band edges and the permittivity, and pydefect 0.10.1 for the correction", "known_error": "This sort of defect wasn't checked systematically, but donors' levels deeper than 0.1 eV were 0.4 eV from measured ones on average, and anion vacancies' 0.6 eV; formation energies were 0.5 eV off for Schottky and Frenkel pairs, nearly all in halides, and a like calculation of neutral oxygen vacancies was 0.8 eV off."}, "notes": ["O₂ is taken as no richer than at 1000 K and 1 bar, and all else is at 0 K.", "An electron that might trap itself beside it wasn't sought. Only the nearest neighbours are listed, so longer bonds may be left out. HSE06 often makes so wide a gap too narrow, by a few tenths of an eV or, in the widest, by over 2 eV, so levels may lie further from one edge or both than is given, and one just inside the true gap may be missed. The edges' error also passes into the formation energies of charged states, and of those with a shallow or localised carrier.", "The remaining notes are on the crystal's structure and ground state.", "The gap in r²SCAN is typically 20 to 30% too narrow, by our tests."], "caution": "Some of these results are doubtful; see the notes after them.", "values": {"host_band_gap_eV": 4.8, "stable_charges": [0], "further_charges_may_be_stable": true, "transition_levels": [], "formation_energy_with_fermi_level_at_valence_band_top_eV": {"0": 1.64}, "formation_energy_with_fermi_level_in_mid_gap_eV": 1.64, "growth_for_these_energies": {"favours_the_defect": "most", "chemical_potentials_from_elements_at_0_K_eV": {"S": -1.38, "O": -2.4}, "in_equilibrium_with": ["solid SrS from the Materials Project"]}}, "structure": {"cell": {"a": 5.16}, "sites": [["Sr", "4a", 0, 0, 0], ["O", "4b", 0.5, 0.5, 0.5]], "relaxed_in": "r²SCAN", "starting_structure": "a measured one from the Crystallography Open Database"}, "ground_state": {"method": "r²SCAN", "program": "our DFT code", "energy_above_hull_meV_per_atom": 0, "magnetic_order": "none"}, "notes_on_the_results": {"notes": ["Charges from +2 to −2 were calculated, in a supercell of 54 atoms whose images lie 10.9 Å apart. There, at one mean-value k-point, away from Γ, VASP relaxed 14 defect structures with PBEsol, and then, with r²SCAN, the best at each charge that the defect held. A relaxation stops, often at its first step in the second functional, once it is predicted to gain under 4 meV more in the first or 8 meV in the second, and that gain is counted. One that runs out of steps may have up to 50 meV left. The size correction (after Kumagai and Oba) uses a static permittivity of 17.0.", "Aligned by the mean electrostatic potential, HSE06's valence-band top lies 0.74 eV below r²SCAN's, and its conduction-band bottom 0.31 eV above r²SCAN's, whose gap is 3.75 eV with the supercell's settings. Unless it is said below, a deep level stays put while those edges move, so its depth changes by that edge's shift.", "The charges' crossing (+2/0) lies 0.24 eV above the valence-band top.", "At a charge of 0, it has 6 Sr at 2.75 Å, where O had 6 Sr at 2.58 Å. At a charge of +2, it has 1 O at 1.72 Å and 2 Sr at 2.70 Å, where O had 6 Sr at 2.58 Å, and lies 0.5 Å off the site, and one O atom has moved 1.4 Å towards the defect's site. At a charge of +1 the defect has the localised hole. 62% of its orbital is on one O, with 19% in all on two more O, up to 5.1 Å away. The first O's 6 bonds to Sr, of 2.55 to 2.61 Å, lengthen by between 0.05 and 0.08 Å.", "The following capture's numbers are only for information, and aren't settled, since the energy of one of its two charges isn't. At a charge of +1 the defect can capture an electron from the conduction-band bottom, which frees 4.48 eV. The atoms then move, by 1.9 amu^½ Å in mass-weighted distance, and give 0.66 eV to phonons, so the emission peaks at 3.82 eV. Of that relaxation, 0.37 eV is the correction for the cell's size, mostly for the ions' polarisation beyond it. The motion and its forces are only those within the cell. By the forces that set off that motion, the phonons' mean energy is 37 meV, and so the Huang–Rhys factor is 18. That makes the band 0.37 eV wide at half its height in the cold, and 0.47 eV at 300 K. The two states' parabolas cross 5.5 eV up, which is the classical barrier to capture without light. Any error in HSE06's gap passes into these energies.", "A hole traps itself beside it by 0.32 eV, and in the perfect crystal by 0.36 eV, so the defect hardly binds it, and the energy and levels at a charge of +1 aren't counted. Whether a charge more positive than 0 is stable isn't known, since that turns on an energy that this method can't give.", "These numbers aren't settled, and are only for information. With the Fermi level at the valence-band top, the formation energy came out at 1.16 eV at a charge of +2 and 1.32 eV at +1. A localised carrier's energy is from an orbital of the distorted cell without it, and moves with its band edge from r²SCAN to HSE06. Counted from the valence-band top, the runs put the level (+2/+1) at 0.15 eV and the level (+1/0) at 0.32 eV.", "The remaining notes are on the crystal's structure and ground state.", "Learned potentials relaxed some other structures of this formula and put them higher, and DFT didn't calculate them, so one may still be lower."]}, "run_times": {"this_property": ["Our DFT code, r²SCAN single point (2 atoms, 7×7×7 k-mesh): 2 s on 4 vCPUs (AMD EPYC).", "Our DFT code, HSE06 single point with band energies (2 atoms, 5×5×5 k-mesh, bands at 2 k-points): 4 s on 16 vCPUs (AMD EPYC).", "Our DFT code, r²SCAN single point with band energies (2 atoms, 8×8×8 k-mesh, bands at 4 k-points): 2 s on 4 vCPUs (AMD EPYC).", "Our DFT code, r²SCAN DFPT Γ-point phonons, permittivity and Born charges with their ground state (2 atoms, 7×7×7 k-mesh, 7×7×7 k-mesh for the density and further k-points of its own for the field's response): 7 s on 4 vCPUs (AMD EPYC).", "pydefect, finite-size charge corrections, 16 runs: 1 to 4 s each on 4 vCPUs, summing to 34 s.", "Its runs, timed or not, include those on the perfect crystal, and any on an element, but not those behind its hull of competing phases."]}}